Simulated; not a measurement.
{"formula": "Sc2ZnSi2", "space_group": "C2/m", "property": "band gap", "method": {"name": "HSE06, without phonons or spin–orbit coupling", "program": "dft", "known_error": "In our tests HSE06 closed several narrow gaps, of up to 0.3 eV, and an optical one of 0.75 eV. A zero can also be false where the real crystal has a lower symmetry."}, "caution": "The crystal's structure or ground state is in some doubt; see the notes after the results.", "structure": {"cell": {"a": 10.073, "b": 4.006, "c": 9.531, "beta": 116.96}, "sites": [["Sc", "4i", 0.0039, 0, 0.1784], ["Sc", "4i", 0.1853, 0, 0.602], ["Zn", "4i", 0.2873, 0, 0.1568], ["Si", "4i", 0.3649, 0, 0.9314], ["Si", "4i", 0.4669, 0, 0.6062]], "relaxed_in": "r²SCAN", "starting_structure": "a calculated one, made by putting other elements into a structure from the Materials Project or the Crystallography Open Database and relaxing it with the learned potential PET-OMat"}, "values": {"band_gap_eV": 0.0}, "ground_state": {"method": "r²SCAN", "program": "dft", "energy_above_hull_meV_per_atom": 40, "band_gap_eV": 0.0, "magnetic_order": "none"}, "notes_on_the_results": {"notes": ["The remaining notes are on the crystal's structure and ground state.", "Another structure of this formula, one from OQMD in space group P4/mbm, lies 35 meV per atom below the crystal."]}, "run_times": {"this_property": ["HSE06 single point with band energies (10 atoms, 100 k-points, bands at 13 k-points): 22 s on 16 vCPUs (Intel Xeon)."]}}